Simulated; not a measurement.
{"kind": "the pinning of a ferroelectric domain wall by a point defect", "material": "ZrO₂", "phase": "the polar orthorhombic phase (Pca2₁), with its long axis a, its polar and spacer layers of oxygen stacked along b, and its polar axis c. Its non-polar parent is taken as the cubic fluorite", "condition": "on its own relaxed lattice", "wall": "180° wall on (100), with the tetragonal pattern reversed and the polar layers in register", "domains": "B is A under the operation (a,b,−c) about a cation's site of the cubic fluorite. The tetragonal pattern is the oxygen columns' alternating shift along a.", "route": "As the wall moves, the threefold oxygens pass through the cations' plane, into the next tetrahedron along c.", "defect": "Y in place of Zr paired with a vacancy of O, with a charge of +1", "site": "at (0, 0, 0) and (0.25, −0.25, −0.25) of the non-polar parent's cell. The oxygen's site has 3 cation neighbours in A and 3 in B", "method": "Plane-wave PAW DFT at 0 K, with no applied field and no zero-point energy, in our DFT code, whose builds are named with the runs below. The main method is r²SCAN+rVV10, on whose forces the structures were relaxed. The periodic cell has 192 sites and two walls, and is 42 Å long. Its vectors are held at the clean cell's, midway through a step. The defect repeats every 7.2 Å along the wall, one to 51 Å², and every energy is for that area. A uniform background balances its charge, with no correction. Its images make a charged sheet, whose field can attract a wall that is more polarisable than a domain. One wall was put at 6 places, 2.6 Å apart. At each, the defect began on its own site, wherever the switching had carried that, and its diffusion wasn't searched. Deep in a domain the defect lies 12.5 Å or more from either wall. Each time DFT relaxed it, the learned potential PET-MAD then relaxed 11 shaken copies, and DFT tried the lowest other forms that it found, and those from the wall's other places, if any. PET-MAD also relaxed up to 27 starts each time with one nearby oxygen moved by about 1 Å. DFT tried up to three low forms from those, and any like forms from the other places, short of a hop, which lowered none of the structures. Switching carries one part of the defect along, and a wall that leaves it behind wasn't calculated. A wall's stated distance leaves out any slide or lean of under a fifth of a step. At its lowest place, the host's moves and any empty site count from a clean cell whose wall lies only about there, which can shift them by 0.1 Å or more. A climbing elastic band joins each place to the next. It began on the clean wall's path, and on another too where PET-MAD found a lower one from other orders of the moving rows. The values in r²SCAN, PBEsol, LDA and HSE06 are single points on the main method's structures, stretched to each one's own lattice, which tend to agree better than separate relaxations would. Our DFT code's energies are on a shifted 2×2×1 k-mesh, at a cutoff of 540 eV (510 in HSE06). Its search for lower electronic states was on for each of those points, which were closed shells, without spin.", "numerical_checks": "For 55 cases in AlN, GaN and ZnO, a cell of 1.5 or 2 times the area, with longer columns, changed 54 bindings by 0.012 eV on average (7% of their mean size, and 0.15 eV at most, though some under 0.04 eV rose by half or more), and one by 0.22 eV, or 46% (GaN's N vacancy with a charge of +3, which took another form in the wider cell). But the barrier through the defect, less the clean wall's, fell in 46 of the 47 that have one, on average by about 100% of its mean size, and in nine enough to change its sign. For three defects in PbTiO₃, at 2.25 times the area, those two changes were 27% and 87%. For six at HfO₂'s Pbca wall, at twice the area, they were 7% and 104%, and for a charged vacancy the second changed sign. At another of HfO₂'s (010) walls three bindings fell by 8 to 38%, most for a charged vacancy that had held the wall partway through a step. So barriers, and such bindings, hold only for the cell that is named. Other walls of fluorites, and the niobates, hadn't been compared so. In 16 cases VASP's bindings on the same structures differed by 4% on average. Three times as many shaken copies changed none of 15 defects in AlN, HfO₂ and PbTiO₃ by over 1 meV, but shakes can miss a lower form altogether. Only fluorites can have had such starts, and the method says if they did. ", "series": ["The 180° wall on (100), with the tetragonal pattern reversed and the polar layers in register, moving so that the threefold oxygens pass through the cations' plane, into the next tetrahedron along c, in ZrO₂, on its own relaxed lattice, with a defect at (0, 0, 0) and (0.25, −0.25, −0.25) of the non-polar parent's cell, in a supercell of 192 sites, changing the defect", "The 180° wall on (100), with the tetragonal pattern reversed and the polar layers in register, moving so that the threefold oxygens pass through the cations' plane, into the next tetrahedron along c, with Y in place of a cation paired with a vacancy of O, with a charge of +1, at (0, 0, 0) and (0.25, −0.25, −0.25) of the non-polar parent's cell, in a supercell of 192 sites, changing the crystal"], "lab_check": "No measured wall energy, barrier or binding energy was found for HfO₂ or ZrO₂, so these values are unchecked. Of the first twelve 180° walls calculated in Hf₀.₅Zr₀.₅O₂, the main method's lowest is the one that is locally Pbca, which is the one that has been imaged (PMC8814215). That is a weak test, since earlier calculations agree. A preprint's line scans find more La at two of HfO₂'s walls than in the domains (arXiv:2603.15041), and our mark, set beforehand, was that La paired with a vacancy binds by over 0.05 eV at more than half of the walls. It does so at four of the six that were calculated, one of them by only 0.07 eV, and the other two give no binding, since the vacancy hops. That too is weak, as it tests only a sign, and our rule for telling a hop was settled after those runs.", "doubts": ["Some of these results are doubtful; see the notes after them."], "frame": "The wall lies in the xy plane, with the domain A above it and B below, and a step moves it upwards, so that B grows. From the non-polar parent, A's cations are shifted against its anions towards +x, and B's towards −x, and at a 90° wall both towards +z as well. A row is a line of atoms along x.", "meanings": "The binding energy is how far the lowest of the wall's places lies below the defect deep in the domain that it prefers. It's about zero or negative for a defect that repels the wall. It's counted from the named site, and another may be far lower even in a domain. The highest climb is the largest rise from any place to a later one as the wall passes, where steps beyond those calculated are taken to have the clean barrier.", "binding_energy_eV": {"r²SCAN+rVV10": 0.858, "r²SCAN": 0.906, "PBEsol": 0.829, "LDA": 0.8, "HSE06": 0.968}, "energy_deep_in_B_less_that_deep_in_A_eV": {"r²SCAN+rVV10": 0.101, "r²SCAN": 0.091, "PBEsol": 0.096, "LDA": 0.101, "HSE06": 0.082}, "clean_wall's_barrier_eV": {"r²SCAN+rVV10": 0.077, "r²SCAN": 0.071, "PBEsol": 0.086, "LDA": 0.103, "HSE06": 0.079}, "highest_climb_to_pass_the_defect_upwards_and_downwards_eV": {"r²SCAN+rVV10": [1.163, 1.003], "r²SCAN": [1.189, 1.035], "PBEsol": [1.114, 0.975], "LDA": [1.124, 0.977], "HSE06": [1.26, 1.102]}, "agreement": "The methods agree on the sign of the defect's binding energy to the wall, and span 17% of the largest value. The methods agree on the sign of the highest climb to pass the defect, in the harder direction, less the clean wall's barrier, and span 14% of the largest value.", "as_the_wall_passes": {"states": ["defect deep in A", "wall 7.3 Å below the pair's middle", "top of band 1", "wall 5.2 Å below the pair's middle", "top of band 2", "wall 1.0 Å below the pair's middle", "top of band 3", "wall 3.3 Å above the pair's middle", "top of band 4", "wall 5.9 Å above the pair's middle", "defect deep in B"], "energies_eV": {"r²SCAN+rVV10": [0.0, 0.066, 0.145, 0.121, 0.13, -0.858, 0.305, 0.229, 0.304, 0.131, 0.101], "r²SCAN": [0.0, 0.061, 0.129, 0.095, 0.11, -0.906, 0.267, 0.213, 0.283, 0.115, 0.091], "PBEsol": [0.0, 0.063, 0.147, 0.115, 0.131, -0.829, 0.273, 0.199, 0.285, 0.118, 0.096], "LDA": [0.0, 0.072, 0.177, 0.15, 0.165, -0.8, 0.314, 0.227, 0.324, 0.139, 0.101], "HSE06": [0.0, 0.063, 0.134, 0.09, 0.113, -0.968, 0.251, 0.216, 0.292, 0.11, 0.082]}}, "in_r²SCAN+rVV10": {"clean_wall_energy_mJ_per_m2": 232, "single_domain": {"lattice_Å": {"a": 5.271, "b": 5.06, "c": 5.083}, "change_of_polarisation_as_the_wall_passes_by_Berry_phases_µC_per_cm2": 132.8}, "deep_in_A": {"Y in place of Zr": {"distances_to_the_nearest_counter_ions_Å": [2.12, 2.19, 2.26, 2.27, 2.27, 2.29, 2.68, 3.53], "Bader_charge": 2.23}, "a vacancy of O": {"distances_of_the_nearest_counter_ions_from_the_empty_site_Å": [2.17, 2.26, 2.39, 3.25]}, "from_the_first_part_to_the_second_Å": [-1.86, -0.9, 0.67], "furthest_move_of_a_host_atom": "O, by 0.52 Å"}, "deep_in_B": {"Y in place of Zr": {"distances_to_the_nearest_counter_ions_Å": [2.17, 2.24, 2.25, 2.29, 2.29, 2.32, 2.4, 3.07], "Bader_charge": 2.25}, "a vacancy of O": {"distances_of_the_nearest_counter_ions_from_the_empty_site_Å": [2.23, 2.24, 2.38, 3.24]}, "from_the_first_part_to_the_second_Å": [-3.25, -0.95, 0.59], "furthest_move_of_a_host_atom": "O, by 0.61 Å"}, "at_the_lowest_of_the_wall's_places": {"Y in place of Zr": {"distances_to_the_nearest_counter_ions_Å": [2.13, 2.15, 2.19, 2.28, 2.34, 2.39, 2.72, 2.95], "Bader_charge": 2.24}, "a vacancy of O": {"distances_of_the_nearest_counter_ions_from_the_empty_site_Å": [2.23, 2.23, 2.72, 2.94]}, "from_the_first_part_to_the_second_Å": [-2.56, -0.76, 0.52], "furthest_move_of_a_host_atom": "O, by 0.51 Å"}}, "from_the_last_filled_level_to_the_first_empty_one_on_the_k-mesh_deep_in_A_deep_in_B_and_at_the_lowest_place_eV": {"about": "The charged sheet bends the bands across this cell, which can narrow these by 1 eV or more, and in a squat cell its images can widen them. So they're neither the crystal's gap nor a lone defect's level.", "r²SCAN+rVV10": [3.18, 3.19, 3.74], "HSE06": [4.23, 4.23, 4.78], "with_the_walls_and_no_defect": {"r²SCAN+rVV10": 4.28, "HSE06": 5.4}}, "structure_in_r²SCAN+rVV10": {"about": "The atoms within 3.9 Å of the first-named part of the defect at the lowest of the wall's places, in Å from it.", "atoms": ["Y 0.000 0.000 0.000", "O -0.968 -1.794 -0.612", "O 1.172 1.027 -1.485", "O 0.420 -0.837 1.983", "O -1.461 1.205 1.274", "O 1.158 1.623 1.221", "O -1.461 1.118 -1.529", "O 2.567 -0.743 0.512", "O 1.606 -1.628 -1.863", "Zr 2.387 2.246 -0.333", "Zr 2.290 0.099 2.426", "O -0.595 3.249 -0.677", "Zr -0.128 2.407 -2.583", "Zr -2.586 2.399 -0.231", "O -0.830 -0.940 -3.327", "Zr -0.153 2.432 2.686", "Zr 2.496 -2.661 -0.231", "Zr -0.162 -2.666 -2.518", "Zr -0.198 -2.567 2.698", "Zr 2.353 0.024 -2.949", "Zr -2.810 0.210 2.512", "O 1.134 -3.439 1.218"]}, "notes_on_the_results": {"doubts": ["At 2 of its places the flat wall was no minimum, and all or part of it moved with no barrier.", "At its lowest place the wall is partway through a step. Holding it there costs more for a larger area, so the binding depends on the defects' spacing.", "Band 2 has a well on its way. Between its images the highest climbs, upwards and downwards, are 0.30 and 0.99 eV in r²SCAN+rVV10, while the other values count only its top and its ends."]}, "run_times": ["r²SCAN+rVV10 relaxation of the unit cell in our DFT code, with starts or steps proposed by the learned potential PET-MAD, and its Berry phases (12 atoms): 42 s on 8 vCPUs (AMD EPYC).", "r²SCAN+rVV10 relaxations and elastic bands of a clean wall in our DFT code, with starts or steps proposed by the learned potential PET-MAD and a rough term for long-range fields (96 atoms): 1,912 s on 16 vCPUs (Intel Xeon).", "r²SCAN+rVV10 single points in our DFT code, with a search for lower electronic states, 3 runs (96 to 192 atoms): 589 to 1,674 s each on 16 vCPUs (AMD EPYC, Intel Xeon).", "r²SCAN+rVV10 relaxations and elastic bands of the clean wall in the defect's cell, in our DFT code, with starts or steps proposed by the learned potential PET-MAD (192 atoms): 2,374 s on 32 vCPUs (AMD EPYC).", "r²SCAN+rVV10 relaxations of the defect with the wall at one place, in our DFT code, with starts or steps proposed by the learned potential PET-MAD, 8 runs (191 atoms): 304 to 1,208 s each on 16 vCPUs (AMD EPYC, Intel Xeon).", "r²SCAN+rVV10 relaxations in our DFT code, where the defect's forms at the wall's places differed, from each other's (191 atoms): 1,122 s on 16 vCPUs (AMD EPYC).", "a search by the learned potential PET-MAD for forms of the defect with one anion moved far, and r²SCAN+rVV10 relaxations in our DFT code of any low ones, 8 runs (191 atoms): 248 to 905 s each on 16 vCPUs (AMD EPYC, Intel Xeon).", "r²SCAN+rVV10 elastic bands of one step of the wall, in our DFT code, with starts or steps proposed by the learned potential PET-MAD, 4 runs (191 atoms): 862 to 2,291 s each on 16 vCPUs (AMD EPYC, Intel Xeon).", "r²SCAN relaxation of the unit cell in our DFT code, with starts or steps proposed by the learned potential PET-MAD, and its Berry phases (12 atoms): 49 s on 8 vCPUs (AMD EPYC).", "r²SCAN single points in our DFT code, with a search for lower electronic states, 2 runs (191 to 192 atoms): 1,275 to 1,806 s each on 16 vCPUs (Intel Xeon).", "PBEsol relaxation of the unit cell in our DFT code, with starts or steps proposed by the learned potential PET-MAD, and its Berry phases (12 atoms): 51 s on 8 vCPUs (AMD EPYC).", "PBEsol single points in our DFT code, with a search for lower electronic states, 2 runs (191 to 192 atoms): 203 to 318 s each on 16 vCPUs (AMD EPYC).", "LDA relaxation of the unit cell in our DFT code, with starts or steps proposed by the learned potential PET-MAD, and its Berry phases (12 atoms): 42 s on 8 vCPUs (AMD EPYC).", "LDA single points in our DFT code, with a search for lower electronic states, 2 runs (191 to 192 atoms): 201 to 397 s each on 16 vCPUs (AMD EPYC, Intel Xeon).", "HSE06 relaxation of the unit cell in our DFT code, with starts or steps proposed by the learned potential PET-MAD (12 atoms): 51 s on 8 vCPUs (AMD EPYC).", "HSE06 single points in our DFT code, with a search for lower electronic states, 2 runs (191 to 192 atoms): 3,836 to 8,806 s each on 32 vCPUs (Intel Xeon)."]}